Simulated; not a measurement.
{"formula": "ZnTeI", "space_group": "C2/m", "property": "spin–orbit splittings at the band edges", "method": {"name": "r²SCAN with spin–orbit coupling", "program": "dft", "known_error": "In our tests on 11 semiconductors with no atom heavier than tellurium, r²SCAN's split-off energies were typically 5% under the measured ones (in Carrier and Wei, arXiv:cond-mat/0403409), while its gaps are usually too narrow, and its spin splittings have had only one test against measurement (Sakano et al., arXiv:1205.3005)."}, "notes": ["The bands, and so the gap, were made self-consistent with spin–orbit coupling, with no atom moved.", "The crystal has an inversion, which with time reversal keeps every level twofold, so no band's spins are split.", "Coordinates of k are in the reciprocal axes of the conventional cell.", "The remaining notes are on the crystal's structure and ground state.", "The gap in r²SCAN+rVV10 is typically 20 to 30% too narrow, by our tests."], "structure": {"cell": {"a": 12.722, "b": 4.239, "c": 7.41, "beta": 95.77}, "sites": [["Zn", "4i", 0.0553, 0, 0.2907], ["Te", "4i", 0.401, 0, 0.9004], ["I", "4i", 0.1444, 0, 0.6299]], "relaxed_in": "r²SCAN+rVV10", "starting_structure": "a calculated one from the Alexandria database"}, "values": {"r²SCAN_gap_without_the_coupling_eV": 1.42, "r²SCAN_gap_with_the_coupling_eV": 1.37, "valence_top_at": "zone-boundary point k = (1, 0, −0.5)", "conduction_bottom_at": "near k = (0.5, 0, 0.17)", "valence_spin_splitting_meV": 0, "valence_spin_splitting_coefficient_α_eV_Å": 0, "conduction_spin_splitting_meV": 0, "conduction_spin_splitting_coefficient_α_eV_Å": 0}, "ground_state": {"method": "r²SCAN+rVV10", "program": "dft", "energy_above_hull_meV_per_atom": 28, "magnetic_order": "none"}, "notes_on_the_results": {"notes": ["Without the coupling, neither edge is a threefold level that lies clear of the other bands, so no split-off energy is given."]}, "run_times": {"this_property": ["r²SCAN single point, 2 runs (6 atoms): 7 s (48 k-points) and 18 s (200 k-points) on 4 vCPUs (Intel Xeon).", "r²SCAN single point with band energies, 5 runs (6 atoms, 48 k-points): from 9 s (bands at 15 k-points) to 24 s (bands at 107 k-points) on 4 vCPUs (Intel Xeon), summing to 70 s.", "r²SCAN+SOC single point with band energies (6 atoms, 48 k-points, with a search for the band edges over many further k-points): 12 s on 16 vCPUs (Intel Xeon).", "Together these used 9.5 vCPU-minutes."]}}